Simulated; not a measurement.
{"formula": "LaNiZn", "space_group": "P-62m", "property": "plasma frequency and Fermi velocity", "method": {"name": "r²SCAN", "program": "The DFT code and BoltzTraP2 26.3.1", "known_error": "In our tests on 28 metals, its plasma frequencies missed the measured ones by 13% in the median and were mostly too high, most of all in the magnets Fe and FeSn, at 1.7 and 2.6 times the measured."}, "notes": ["BoltzTraP2 interpolated the bands from 273 irreducible k-points. The sums over the Fermi surface are at 300 K, without spin–orbit coupling. The plasma frequency is Drude's, unscreened. All electrons are taken to have one mean free path λ, which isn't calculated. Correlations that make electrons heavier are left out."], "structure": {"cell": {"a": 7.244, "c": 3.907}, "sites": [["La", "3f", 0.4188, 0, 0], ["Ni", "1a", 0, 0, 0], ["Ni", "2d", "1/3", "2/3", 0.5], ["Zn", "3g", 0.7771, 0, 0.5]], "relaxed_in": "r²SCAN", "starting_structure": "a calculated one from the Materials Project"}, "values": {"plasma_frequency_eV": 3.52, "rms_fermi_velocity_1e5_m_per_s": 3.57, "resistivity_times_mean_free_path_1e-16_ohm_m2": 15.4, "lowest_plasma_frequency_eV": 3.07, "highest_plasma_frequency_eV": 4.29, "resistivity_times_mean_free_path_along_best_axis_1e-16_ohm_m2": 10.3, "resistivity_times_mean_free_path_along_worst_axis_1e-16_ohm_m2": 20.7}, "ground_state": {"method": "r²SCAN", "program": "dft", "energy_above_hull_meV_per_atom": 7, "magnetic_order": "none"}, "notes_on_the_results": {"notes": ["The plasma frequency is 3.07 eV in the ab plane and 4.29 along c, with a root mean square of 3.52.", "The resistivity times λ is 20.7 × 10⁻¹⁶ Ω m² in the ab plane and 10.3 along c, with a harmonic mean of 15.4."]}, "run_times": {"this_property": ["r²SCAN single point with band energies, 2 runs (9 atoms, 360 k-points): 23 s (bands at 56 k-points) and 30 s (bands at 108 k-points) on 4 vCPUs (AMD EPYC).", "r²SCAN single point with band energies, 3 runs (9 atoms, 360 k-points): from 16 s (bands at 273 k-points) to 50 s (bands at 320 k-points) on 16 vCPUs, summing to 94 s.", "BoltzTraP2, band interpolation and Boltzmann transport, 3 runs (9 atoms): from 3 s (6 bands, 56 irreducible k-points) to 5 s (7 bands, 273 irreducible k-points) on 4 vCPUs (Intel Xeon), summing to 11 s.", "Together these used 29 vCPU-minutes."]}}